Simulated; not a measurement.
{"series": "N–N pairs in conductors", "what_changes": "the host", "about": "These values are gathered from the members' own records, and the series may have further members that aren't given here. A pair of members is compared in the methods that have both. The methods disagree on it if two put it in opposite orders, each by more than any stated margin, and it's otherwise too close to tell if one is within that margin. Signs are counted likewise. A percentage is null where the mean size is within the margin. Agreement between methods doesn't show that they're right.", "quantities": [{"quantity": "the greatest binding energy among the forms calculated, positive where the two attract, in eV", "methods_and_checks": [{"for": ["Al, with N (between the sites)"], "about": "Plane-wave PAW DFT in VASP 6.6.1, at 0 K and with no zero-point energy, in one periodic supercell of the ideal crystal. The learned potential PET-MAD proposed starts, and r²SCAN relaxed them. PBEsol and RPBE are single points on those structures, scaled to each one's own volume, and might themselves prefer others. r²SCAN is corrected to a denser k-mesh, on which the other two ran self-consistently. All three share r²SCAN's correction for elastic images. Against five measured pairs of substitutional metals in Cu and Ag, r²SCAN's mean error is 0.03 eV (29%), and it missed our mark on their differences, so close members may be out of order. It binds six measured pairs with interstitial guests in Nb and Ta 8 to 80% too weakly, which met our mark for two interstitials, and missed it for an interstitial with a substitutional guest. Compounds haven't been checked. In three tests in Al and Cu, a larger cell moved r²SCAN's values by 0.001 to 0.08 eV (2 to 60%)."}, {"for": ["Cu, with N (between the sites)", "CuAl₂, with N (between the sites)", "Ir, with N (between the sites)", "Mo, with N (between the sites)", "NiSi, with N (off-centre in a vacancy of Ni)", "Rh, with N (between the sites)", "Ru, with N (between the sites)", "RuAl, with N (between the sites)"], "about": "Plane-wave PAW DFT in VASP 6.6.1, at 0 K and with no zero-point energy, in one periodic supercell of the ideal crystal. The learned potential PET-MAD proposed starts, and r²SCAN relaxed them. PBEsol and RPBE are single points on those structures, scaled to each one's own volume, and might themselves prefer others. All three share r²SCAN's corrections for a denser k-mesh and for elastic images. Against five measured pairs of substitutional metals in Cu and Ag, r²SCAN's mean error is 0.03 eV (29%), and it missed our mark on their differences, so close members may be out of order. It binds six measured pairs with interstitial guests in Nb and Ta 8 to 80% too weakly, which met our mark for two interstitials, and missed it for an interstitial with a substitutional guest. Compounds haven't been checked. In three tests in Al and Cu, a larger cell moved r²SCAN's values by 0.001 to 0.08 eV (2 to 60%)."}, {"for": ["fcc-Co, with N (between the sites)"], "about": "Plane-wave PAW DFT in VASP 6.6.1, at 0 K and with no zero-point energy, in one periodic supercell of the ideal crystal. The learned potential PET-MAD proposed starts, and r²SCAN relaxed them. PBEsol and RPBE are single points on those structures, scaled to each one's own volume, and might themselves prefer others. All three share r²SCAN's corrections for a denser k-mesh and for elastic images. Against five measured pairs of substitutional metals in Cu and Ag, r²SCAN's mean error is 0.03 eV (29%), and it missed our mark on their differences, so close members may be out of order. It binds six measured pairs with interstitial guests in Nb and Ta 8 to 80% too weakly, which met our mark for two interstitials, and missed it for an interstitial with a substitutional guest. Compounds haven't been checked. In three tests in Al and Cu, a larger cell moved r²SCAN's values by 0.001 to 0.08 eV (2 to 60%). r²SCAN overstates cobalt's moment, which may shift these energies. In this host it often binds close pairs with C or N far more strongly than the other two methods, by enough to change the sign."}], "members": [{"member": "Al, with N (between the sites)", "note": "r²SCAN's are 2.84 Å apart. Its own record lists doubts.", "r²SCAN": 0.367, "PBEsol": 0.295, "RPBE": 0.29}, {"member": "Cu, with N (between the sites)", "note": "r²SCAN's are 3.71 Å apart. Its own record lists doubts.", "r²SCAN": 0.15, "PBEsol": 0.124, "RPBE": 0.139}, {"member": "CuAl₂, with N (between the sites)", "note": "r²SCAN's are 4.94 Å apart. Its own record lists doubts.", "r²SCAN": -0.038, "PBEsol": -0.011, "RPBE": -0.01}, {"member": "Ir, with N (between the sites)", "note": "r²SCAN's are 3.26 Å apart. Its own record lists doubts.", "r²SCAN": 0.323, "PBEsol": 0.301, "RPBE": 0.308}, {"member": "Mo, with N (between the sites)", "note": "r²SCAN's are 2.83 Å apart. Its own record lists doubts.", "r²SCAN": 0.341, "PBEsol": 0.325, "RPBE": 0.294}, {"member": "NiSi, with N (off-centre in a vacancy of Ni)", "note": "r²SCAN's are 2.60 Å apart. Its own record lists doubts.", "r²SCAN": 1.636, "PBEsol": 1.554, "RPBE": 1.488}, {"member": "Rh, with N (between the sites)", "note": "r²SCAN's are 4.66 Å apart.", "r²SCAN": -0.019, "PBEsol": -0.021, "RPBE": -0.012}, {"member": "Ru, with N (between the sites)", "note": "r²SCAN's are 4.31 Å apart. Its own record lists doubts.", "r²SCAN": 0.007, "PBEsol": 0.007, "RPBE": 0.026}, {"member": "RuAl, with N (between the sites)", "note": "r²SCAN's are 4.24 Å apart.", "r²SCAN": -0.054, "PBEsol": -0.047, "RPBE": -0.047}, {"member": "fcc-Co, with N (between the sites)", "note": "r²SCAN's are 3.66 Å apart. Its own record lists doubts.", "r²SCAN": 0.207, "PBEsol": -0.048, "RPBE": -0.005}], "agreement": {"margin": 0.02, "all methods": {"on_each_member's_sign": {"agree": 6, "disagree": 1, "too_close_to_tell": 3}, "on_each_pair's_order": {"agree": 34, "disagree": 5, "too_close_to_tell": 6}}, "PBEsol against r²SCAN": {"on_each_member's_sign": {"agree": 6, "disagree": 1, "too_close_to_tell": 3}, "on_each_pair's_order": {"agree": 34, "disagree": 5, "too_close_to_tell": 6}, "mean_difference": -0.0441, "mean_absolute_difference_as_percent_of_the_mean_size": 16.2, "mean_absolute_difference_in_changes_between_members_as_percent_of_their_mean_size": 17.3}, "RPBE against r²SCAN": {"on_each_member's_sign": {"agree": 6, "disagree": 0, "too_close_to_tell": 4}, "on_each_pair's_order": {"agree": 36, "disagree": 2, "too_close_to_tell": 7}, "mean_difference": -0.0449, "mean_absolute_difference_as_percent_of_the_mean_size": 18.2, "mean_absolute_difference_in_changes_between_members_as_percent_of_their_mean_size": 18.8}}}, {"quantity": "the binding energy of the closest form calculated (r²SCAN's lowest of any within 0.15 Å of the least distance), positive where the two attract, in eV", "methods_and_checks": [{"for": ["Al, with N (between the sites)"], "about": "Plane-wave PAW DFT in VASP 6.6.1, at 0 K and with no zero-point energy, in one periodic supercell of the ideal crystal. The learned potential PET-MAD proposed starts, and r²SCAN relaxed them. PBEsol and RPBE are single points on those structures, scaled to each one's own volume, and might themselves prefer others. r²SCAN is corrected to a denser k-mesh, on which the other two ran self-consistently. All three share r²SCAN's correction for elastic images. Against five measured pairs of substitutional metals in Cu and Ag, r²SCAN's mean error is 0.03 eV (29%), and it missed our mark on their differences, so close members may be out of order. It binds six measured pairs with interstitial guests in Nb and Ta 8 to 80% too weakly, which met our mark for two interstitials, and missed it for an interstitial with a substitutional guest. Compounds haven't been checked. In three tests in Al and Cu, a larger cell moved r²SCAN's values by 0.001 to 0.08 eV (2 to 60%)."}, {"for": ["Cu, with N (between the sites)", "CuAl₂, with N (between the sites)", "Ir, with N (between the sites)", "Mo, with N (between the sites)", "NiSi, with N (off-centre in a vacancy of Ni)", "Rh, with N (between the sites)", "Ru, with N (between the sites)", "RuAl, with N (between the sites)"], "about": "Plane-wave PAW DFT in VASP 6.6.1, at 0 K and with no zero-point energy, in one periodic supercell of the ideal crystal. The learned potential PET-MAD proposed starts, and r²SCAN relaxed them. PBEsol and RPBE are single points on those structures, scaled to each one's own volume, and might themselves prefer others. All three share r²SCAN's corrections for a denser k-mesh and for elastic images. Against five measured pairs of substitutional metals in Cu and Ag, r²SCAN's mean error is 0.03 eV (29%), and it missed our mark on their differences, so close members may be out of order. It binds six measured pairs with interstitial guests in Nb and Ta 8 to 80% too weakly, which met our mark for two interstitials, and missed it for an interstitial with a substitutional guest. Compounds haven't been checked. In three tests in Al and Cu, a larger cell moved r²SCAN's values by 0.001 to 0.08 eV (2 to 60%)."}, {"for": ["fcc-Co, with N (between the sites)"], "about": "Plane-wave PAW DFT in VASP 6.6.1, at 0 K and with no zero-point energy, in one periodic supercell of the ideal crystal. The learned potential PET-MAD proposed starts, and r²SCAN relaxed them. PBEsol and RPBE are single points on those structures, scaled to each one's own volume, and might themselves prefer others. All three share r²SCAN's corrections for a denser k-mesh and for elastic images. Against five measured pairs of substitutional metals in Cu and Ag, r²SCAN's mean error is 0.03 eV (29%), and it missed our mark on their differences, so close members may be out of order. It binds six measured pairs with interstitial guests in Nb and Ta 8 to 80% too weakly, which met our mark for two interstitials, and missed it for an interstitial with a substitutional guest. Compounds haven't been checked. In three tests in Al and Cu, a larger cell moved r²SCAN's values by 0.001 to 0.08 eV (2 to 60%). r²SCAN overstates cobalt's moment, which may shift these energies. In this host it often binds close pairs with C or N far more strongly than the other two methods, by enough to change the sign."}], "members": [{"member": "Al, with N (between the sites)", "note": "r²SCAN's are 2.55 Å apart. Its own record lists doubts.", "r²SCAN": -0.356, "PBEsol": -0.34, "RPBE": -0.334}, {"member": "Cu, with N (between the sites)", "note": "r²SCAN's are 2.74 Å apart. Its own record lists doubts.", "r²SCAN": -0.251, "PBEsol": -0.277, "RPBE": -0.244}, {"member": "CuAl₂, with N (between the sites)", "note": "r²SCAN's are 2.69 Å apart. Its own record lists doubts.", "r²SCAN": -0.285, "PBEsol": -0.224, "RPBE": -0.171}, {"member": "Ir, with N (between the sites)", "note": "r²SCAN's are 2.21 Å apart. Its own record lists doubts.", "r²SCAN": -0.489, "PBEsol": -0.444, "RPBE": -0.442}, {"member": "Mo, with N (between the sites)", "note": "r²SCAN's are 2.49 Å apart. Its own record lists doubts.", "r²SCAN": -0.513, "PBEsol": -0.526, "RPBE": -0.507}, {"member": "NiSi, with N (off-centre in a vacancy of Ni)", "note": "r²SCAN's are 2.60 Å apart. Its own record lists doubts.", "r²SCAN": 1.636, "PBEsol": 1.554, "RPBE": 1.488}, {"member": "Rh, with N (between the sites)", "note": "r²SCAN's are 2.88 Å apart.", "r²SCAN": -0.207, "PBEsol": -0.246, "RPBE": -0.212}, {"member": "Ru, with N (between the sites)", "note": "r²SCAN's are 2.58 Å apart. Its own record lists doubts.", "r²SCAN": -0.287, "PBEsol": -0.323, "RPBE": -0.281}, {"member": "RuAl, with N (between the sites)", "note": "r²SCAN's are 2.43 Å apart.", "r²SCAN": -0.67, "PBEsol": -0.68, "RPBE": -0.628}, {"member": "fcc-Co, with N (between the sites)", "note": "r²SCAN's are 2.61 Å apart. Its own record lists doubts.", "r²SCAN": -0.012, "PBEsol": -0.275, "RPBE": -0.194}], "agreement": {"margin": 0.02, "all methods": {"on_each_member's_sign": {"agree": 9, "disagree": 0, "too_close_to_tell": 1}, "on_each_pair's_order": {"agree": 38, "disagree": 4, "too_close_to_tell": 3}}, "PBEsol against r²SCAN": {"on_each_member's_sign": {"agree": 9, "disagree": 0, "too_close_to_tell": 1}, "on_each_pair's_order": {"agree": 38, "disagree": 4, "too_close_to_tell": 3}, "mean_difference": -0.0347, "mean_absolute_difference_as_percent_of_the_mean_size": 12.6, "mean_absolute_difference_in_changes_between_members_as_percent_of_their_mean_size": 16.0}, "RPBE against r²SCAN": {"on_each_member's_sign": {"agree": 9, "disagree": 0, "too_close_to_tell": 1}, "on_each_pair's_order": {"agree": 40, "disagree": 3, "too_close_to_tell": 2}, "mean_difference": -0.0091, "mean_absolute_difference_as_percent_of_the_mean_size": 12.3, "mean_absolute_difference_in_changes_between_members_as_percent_of_their_mean_size": 16.6}}}]}